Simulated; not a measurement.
{"formula": "MnIr2", "space_group": "Pnma", "property": "magnetocrystalline anisotropy and orbital moments", "method": {"name": "r²SCAN with spin–orbit coupling, in the projected form, by second variation, summed by tetrahedra, without the spins' canting", "program": "dft", "known_error": "On 20 ferromagnetic metals in our tests, given their measured structures and orders, it had the measured easy direction for 16 and the anisotropy constant within a factor of two for 10, but another order can reverse its sign. r²SCAN has no unique form for spins that can tilt. On 60 random magnets with small cells, in the DFT code but with smearing, older PAW data and coarser k-meshes, the spin–orbit part in its multicollinear form, which we trust less, differed from the projected form's by a median of 21%, and had the other sign for 6."}, "notes": ["In the calculated order, spins are opposed in all of the Mn–Mn pairs at 2.74 Å and in none at 3.76 Å. The real crystal's pattern can be another.", "With so heavy an element, second variation can be a third off a self-consistent result.", "The anisotropy is for 0 K, and includes the dipolar energy. We haven't tested the orbital moments against measurements.", "An element's sites are numbered as they come in the structure.", "The remaining notes are on the crystal's structure and ground state.", "A non-collinear magnetic order, of which none was calculated, may be lower.", "r²SCAN can give a metal moments that are too large, or that the real one lacks, and can choose the wrong order.", "r²SCAN's large moments on Mn made several metals' volumes over 5% too large in our tests."], "structure": {"cell": {"a": 4.737, "b": 4.341, "c": 8.071}, "sites": [["Mn", "4c", 0.1616, 0.25, 0.1649], ["Ir", "4c", 0.1649, 0.25, 0.834], ["Ir", "4c", 0.1616, 0.25, 0.4956]], "relaxed_in": "r²SCAN", "starting_structure": "a calculated one from the Alexandria database"}, "values": {"anisotropy_constant_MJ_per_m3": 10.4, "anisotropy_energy_meV_per_magnetic_atom": 2.7, "easy_axis": "c", "hard_axis": "a", "direction_is_clear_of_the_k_point_error": true, "orbital_moments_μB": {"spins along c": {"Mn": 0.079, "Ir1": 0.023, "Ir2": 0.07}, "spins along b": {"Mn": 0.076, "Ir1": 0.019, "Ir2": 0.05}}}, "ground_state": {"method": "r²SCAN", "program": "dft", "energy_above_hull_meV_per_atom": 79, "magnetic_order": "antiferromagnetic"}, "notes_on_the_results": {"notes": ["Spin–orbit coupling is added to the collinear state by second variation. In r²SCAN the spin moments within atomic spheres are Mn ±3.40, Ir1 ±0.14, Ir2 ±0.16 μB.", "The easiest direction is c. Spins along b cost 2.70 meV per magnetic atom more, and along a, the hardest, 4.23. The barrier between the first two is K = 10.44 MJ/m³, to within about 0.91 from the k-points and how they are summed.", "In meV per magnetic atom, the energy along b less that along c is made of +2.26 from spin–orbit coupling in second variation with smearing, +0.47 from removing the smearing and −0.03 from the dipolar fields between the atoms (without a sample's shape). Half the change in each element's spin–orbit energy is Mn −0.01, Ir +1.52. That splits what two elements cause together equally between them, and would add up to the first part if second order were exact.", "Orbital moments are means over a site's atoms, projected on orthogonalised (Löwdin) atomic orbitals, in second variation, and positive where parallel to the atom's spin.", "The dipolar part is summed over the spin density of the run without spin–orbit coupling. It leaves out each atom's field on itself, taking an atom to be all the points that lie nearest to it.", "In its projected form, r²SCAN sees the spin density only along the direction that is being tested, so a tilt of the spins away from that direction has no exchange field. Symmetry lets the spins cant when they lie along some of these directions. The projected form leaves out the energy of that canting, which can exceed the whole anisotropy, and reverse its sign.", "The finest k-mesh has 6,912 points. The directions' energies are summed on it by tetrahedra, which have no smearing but converge more slowly with the k-mesh. The density, the spin and orbital moments and the elements' shares have a Gaussian smearing of 0.1 eV. The PAW data and the cutoff, of 627 eV, are the defaults of the DFT code."]}, "run_times": {"this_property": ["r²SCAN single point (12 atoms, 256 k-points, spin-polarised): 47 s on 8 vCPUs (Intel Xeon).", "NumPy and SciPy, dipolar sum over the spin density: 6 s on 8 vCPUs (Intel Xeon).", "r²SCAN single point with force-theorem magnetic anisotropy, continued from the converged state, 2 runs (12 atoms, 256 k-points, spin-polarised): 7.8 min (2,048-point k-mesh for the non-self-consistent bands) and 20 min (6,912-point k-mesh for the non-self-consistent bands) on 8 vCPUs (Intel Xeon).", "Together these used 3.8 vCPU-hours."]}}